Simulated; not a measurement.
{"property": "migration barrier, by several methods", "host": "GeO2", "host_structure": "rutile", "defect": "interstitial W", "charge": 3, "unpaired_electrons": 1, "definition": "The highest point of the lowest path that was found on which the guest can travel without end in at least one direction, counted from the defect's lowest form (a form is a relaxed local minimum), at a fixed charge and spin. As for diffusion in equilibrium, the path needn't pass through that form, though a guest that starts there has to get out of it first. The guest may take a host atom's site while that atom stays beside it (within 3.3 Å for the lowest form, unless the path has a lower one, and about 4.7 Å on the way, or 0.3 Å more in the larger cell). It leaves out the energy to form the defect, and any trapping at others. That path is r²SCAN's, for travel along [0 0 1]. A rough first look in r²SCAN tried the charges +6, +5, +4, +3 and +2. This one was taken as the lowest of those over part of the gap. It needn't be the stable one at a given Fermi level.", "in_every_method": "The structures are r²SCAN's, in fixed supercells on the host's r²SCAN lattice, and the other methods' values are at those. A method shares the doubts of those that it builds on. There is no zero-point, thermal or spin–orbit term, and the two functionals have no added dispersion term. The number of unpaired electrons is held. A charged cell has a uniform background, and no correction, which would nearly cancel in a barrier.", "check_against_measurements": "The only measured barriers of interstitials in oxides were of H, Li and He in TiO₂, SnO₂ and In₂O₃. The methods agreed far better with each other than with those. The search can miss a lower form or path, which no later method would mend, and a measured barrier can include trapping or be along a harder direction.", "methods": [{"method": "r²SCAN", "program": "dft", "how": "Plane-wave PAW DFT, on the host's r²SCAN lattice, with the supercell fixed and all atoms free. Forms were relaxed from many starts and joined by climbing-image elastic bands, in r²SCAN at 420 eV, in 96 sites with one mean-value k-point. The search then went on from its low forms and hops in 288 sites with one mean-value k-point. In all it took 162 relaxations and 147 bands in r²SCAN. r²SCAN's barrier is from single points on the deciding structures, at 520 eV with 2×2×2 k-points. Those runs were made earlier, and aren't among the times below.", "known_error": "It missed 5 measured barriers in oxides by 0.42 eV on average (at worst 1.16 too low).", "barrier_eV": 2.4}, {"method": "HSE06", "program": "dft", "how": "r²SCAN's value, plus the change from r²SCAN to HSE06 in self-consistent single points, in 96 sites at 520 eV with one mean-value k-point.", "known_error": "It missed 5 measured barriers in oxides by 0.44 eV on average (at worst 1.17 too low).", "barrier_eV": 2.39}, {"method": "RPA+ on r²SCAN's orbitals", "program": "dft", "how": "r²SCAN's value, plus the change from r²SCAN to exact exchange with random-phase correlation and a local short-range correction, evaluated once on r²SCAN's orbitals. That is for the whole cell of 96 sites at 500 eV, without the cores' correlation, at the one k-point (½, ½, 0).", "known_error": "It missed 5 measured barriers in oxides by 0.47 eV on average (at worst 1.16 too low). Another k-point moved its change by up to 0.24 eV in a test with a small gap, and by 0.03 or less in four others.", "barrier_eV": 2.29, "each_run_with_its_scf": ["39.3 minutes on 32 vCPUs, with 35 GiB", "41.8 minutes on 32 vCPUs, with 35 GiB"]}, {"method": "RPA+ on HSE06's orbitals", "program": "dft", "how": "HSE06's value, plus the change from HSE06 to exact exchange with random-phase correlation and a local short-range correction, evaluated once on HSE06's orbitals. That is for the whole cell of 96 sites at 500 eV, without the cores' correlation, at the one k-point (½, ½, 0).", "known_error": "It missed 5 measured barriers in oxides by 0.47 eV on average (at worst 1.16 too low). Other k-points moved its change by up to 0.05 eV in five hops in Si and Ge.", "barrier_eV": 2.34, "each_run_with_its_scf": ["57.1 minutes on 60 vCPUs, with 50 GiB", "84.9 minutes on 60 vCPUs, with 50 GiB"]}, {"method": "CCSD(T) embedded in RPA+", "program": "dft", "how": "The value in RPA+ on HSE06's orbitals, plus the change when coupled cluster with singles, doubles and perturbative triples replaces it for a region around the defect, in the same cell and at the same k-point. It keeps about 8 to 11 virtual natural orbitals for each occupied one, with an MP2 correction for more. The rest of the crystal stays in RPA+.", "known_error": "It missed 5 measured barriers in oxides by 0.46 eV on average (at worst 1.13 too low). A larger region or more virtual orbitals moved it by up to 0.03 eV in five simple closed-shell hops.", "why_null": "It wasn't run, since a region of whole shells, with all the nearest neighbours of the atoms that change, would have over about 33 occupied orbitals, the limit that was set for these machines' memory.", "barrier_eV": null}], "structures": {"about": "r²SCAN's places in the smaller cell, in Å, of the atoms near the change, at the minimum and then at the saddle, where like atoms are paired by nearness. The saddle needn't lie beside the minimum, so the arrows needn't show a single hop, and an atom's periodic image may be nearer to the guest than the place that is shown.", "unit_cell_ang": [[4.41, 0.0, 0.0], [0.0, 4.41, 0.0], [0.0, 0.0, 2.87]], "supercell_ang": [[0.0, 8.821, 5.74], [8.821, 0.0, -5.74], [0.0, 8.821, -5.74]], "atoms": ["W 0.00 0.00 0.00 → 1.80 -0.04 0.86", "Ge 1.09 0.25 -2.99 → 0.06 0.01 -2.94", "Ge -1.10 -0.25 -2.99 → -0.41 -0.04 -0.09", "O -1.38 1.36 -0.08 → -1.43 1.40 -0.08", "O -1.52 1.46 -2.95 → -1.33 1.35 -2.93", "O 1.51 -1.46 -2.95 → 1.38 -1.37 -2.95", "O -1.00 -1.00 -1.35 → -0.90 -0.89 -1.57", "O -0.97 -0.97 -4.62 → -0.83 -0.86 -4.36", "O 0.97 0.97 -4.62 → 0.87 0.86 -4.38", "O 0.99 1.00 -1.35 → 0.93 0.84 -1.51", "O -0.88 -0.89 1.46 → -1.05 -0.79 1.46", "O 0.87 0.89 1.46 → 0.67 1.29 1.62", "O 1.38 -1.35 -0.08 → 1.47 -1.69 -0.07", "O 3.10 1.39 -0.04 → 2.97 1.33 0.04", "O 2.86 1.20 -2.97 → 3.07 1.37 -2.95", "O -2.86 -1.20 -2.97 → -3.09 -1.37 -2.96", "O 1.36 -1.34 2.79 → 1.37 -1.09 2.54", "O 3.57 -0.87 1.38 → 3.61 -0.96 1.25", "O 3.07 1.38 2.80 → 2.98 1.31 2.70", "Ge 2.24 2.26 1.38 → 2.17 2.58 1.43", "Ge 2.23 -2.23 1.39 → 2.34 -2.69 1.26", "Ge 2.25 2.34 -4.47 → 2.20 2.21 -4.39", "Ge -2.25 -2.34 -4.47 → -2.18 -2.22 -4.37", "O -1.38 -3.07 -2.96 → -1.37 -3.06 -2.94", "O 1.38 3.07 -2.96 → 1.34 3.09 -2.96", "Ge 0.00 0.00 -5.87 → 0.00 0.01 -5.78", "Ge 0.00 0.00 2.87 → -0.18 0.09 2.90", "Ge 2.26 2.35 -1.44 → 2.17 2.24 -1.55", "Ge -2.26 -2.35 -1.44 → -2.25 -2.23 -1.52", "O -3.10 -1.39 -0.04 → -3.08 -1.33 -0.10", "Ge 4.41 0.00 -0.08 → 4.61 -0.07 -0.12", "O 3.53 -0.87 -1.50 → 3.54 -0.85 -1.48", "O 3.55 -0.87 -4.39 → 3.55 -0.86 -4.39", "O -3.55 0.87 -4.39 → -3.55 0.84 -4.39", "O -3.53 0.87 -1.50 → -3.57 0.87 -1.52", "O -1.38 -3.13 -0.03 → -1.35 -3.03 -0.07", "Ge -2.27 2.30 -4.43 → -2.17 2.20 -4.38", "Ge 2.26 -2.30 -4.43 → 2.21 -2.19 -4.41", "Ge -2.30 2.33 -1.50 → -2.22 2.23 -1.54", "Ge 2.30 -2.32 -1.50 → 2.27 -2.31 -1.61", "Ge -2.25 -2.26 1.38 → -2.27 -2.21 1.37", "O 1.37 -1.35 -5.81 → 1.36 -1.33 -5.84", "O -1.37 1.36 -5.81 → -1.38 1.33 -5.81", "Ge -2.23 2.23 1.39 → -2.24 2.24 1.39", "Ge 4.37 0.06 2.79 → 4.46 0.01 2.79"]}, "run_times": ["r²SCAN single point, in the DFT code, 2 runs (97 atoms): 19 to 21 s each on 16 vCPUs (AMD EPYC).", "HSE06 single point, in the DFT code, 2 runs (97 atoms): 121 to 133 s each on 16 vCPUs (AMD EPYC).", "RPA+ single point on r²SCAN's orbitals, in the DFT code, 2 runs (97 atoms): 2,359 to 2,509 s each on 32 vCPUs (AMD EPYC).", "RPA+ single point on HSE06's orbitals, in the DFT code, 2 runs (97 atoms): 3,430 to 5,098 s each on 60 vCPUs (Intel Xeon)."]}